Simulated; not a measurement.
{"formula": "Bi4Ti3O12", "space_group": "C2/m", "property": "band gap", "method": {"name": "HSE06, without phonons or spin–orbit coupling, but for the values that name the coupling", "program": "dft", "known_error": "In our tests on 25 oxides of early transition metals to which it gave 2 to 4 eV, HSE06 missed the measured gap, mostly an edge of absorption, by 0.4 eV on average, and was usually too wide."}, "notes": ["The change that spin–orbit coupling makes to the gap is from HSE06 made self-consistent with it.", "Coordinates of k are in the reciprocal axes of the conventional cell."], "structure": {"cell": {"a": 5.486, "b": 5.403, "c": 16.711, "beta": 96.93}, "sites": [["Bi", "4i", 0.2517, 0, 0.5765], ["Bi", "4i", 0.3687, 0, 0.8666], ["Ti", "2a", 0, 0, 0], ["Ti", "4i", 0.116, 0, 0.257], ["O", "4e", 0.25, 0.25, 0], ["O", "4h", 0, 0.25, 0.5], ["O", "4i", 0.0231, 0, 0.1193], ["O", "4i", 0.1422, 0, 0.3635], ["O", "8j", 0.1713, 0.2401, 0.7665]], "relaxed_in": "r²SCAN", "starting_structure": "a calculated one from the Alexandria database"}, "values": {"band_gap_eV": 3.28, "gap_type": "indirect", "valence_top_at": "zone-boundary point k = (1, 0, 0)", "conduction_bottom_at": "Γ", "least_direct_gap_eV": 4.03, "least_direct_gap_at": "Γ", "band_gap_with_spin_orbit_eV": 2.83, "least_direct_gap_with_spin_orbit_eV": 3.58}, "measured": ["Measured on Bi4Ti3O12 (phase not stated): band gap 3.1 eV.", "Measured on Bi4Ti3O12 (phase not stated): band gap 3.2 eV."], "ground_state": {"method": "r²SCAN", "program": "dft", "energy_above_hull_meV_per_atom": 30, "band_gap_eV": 2.23, "band_gap_with_spin_orbit_eV": 1.91, "magnetic_order": "none"}, "notes_on_the_results": {"notes": ["The remaining notes are on the crystal's structure and ground state.", "The crystal lies 30 meV per atom above another structure of this formula, one from the Materials Project in space group Pc."]}, "run_times": {"this_property": ["HSE06 single point with band energies, 2 runs (19 atoms): 15 s (18 k-points, bands at 1 k-point) and 36 s (50 k-points, bands at 6 k-points) on 16 vCPUs (AMD EPYC).", "HSE06+SOC single point with band energies (19 atoms, 18 k-points, bands at 1 k-point): 97 s on 16 vCPUs (AMD EPYC).", "Together these used 39 vCPU-minutes."]}}